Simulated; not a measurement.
{"material": "amorphous SiO₂/largely crystalline HfO₂ with an oxide layer of 50% La and 50% Zr, at 3.6×10¹⁴ cations/cm²", "family": "thinner and thicker dipole layers between amorphous silica and largely crystalline hafnia", "design": {"dopant": "La", "codopant": "Zr", "share": 50, "cations": 4}, "added_cations_1e14_per_cm2": {"La": 1.81, "Zr": 1.81}, "method": "Learned potentials made this structure. NEP89 quenched the two films, and PET-MAD relaxed them, and then, with every mass set to 25 u, melted the middle of the stack at 5000 K, held it at 3200 K for 4.5 ps, cooled it to 1400 K in 9 ps and then to 100 K, and relaxed it. r²SCAN at 500 eV (PAW, Γ point, dipole correction) then relaxed it for up to 12 steps, towards 0.12 eV/Å. Atoms tagged 0 stayed where the potentials put them, and those tagged 2 moved as one body. The undoped stacks' and crystalline oxides' values were calculated beforehand in the DFT code, with the same PAW files. A threshold shift is the vacuum step of a blank, which is the same stack with a layer of HfO₂, less this stack's. The blank's layer has as many cations as this one. What HSE06 adds to the blank is taken from a blank with eight. No cell was tested for whether bonds still join the silica to the hafnia.", "check_against_measurements": "At this dose the method failed its check. With La, Al and Y, mean shifts from the blank were 0.165 V off, where predicting no shift gives 0.166, though the three came out in the measured order. From the stack with no layer, which wasn't the check's zero, they were 0.05 V off. The measured values were interpolated or scaled from other doses, and the other elements and quantities are unchecked at this one. Measured with La alone, in other stacks: −55 mV for each 10¹⁴/cm² (Suarez-Segovia et al., IEEE Electron Device Letters), and −0.35 V from a cap of unknown dose (Sato et al., VLSI Symposium 2008). No measured shift was compared for Zr.", "limits": "There is no silicon channel, gate metal or fixed charge, and the layer was put at the interface by hand. The potentials have no explicit long-range electrostatics. PET-MAD's energies favour large dipoles more than r²SCAN's do, so it probably exaggerates differences between layers. The slab's free faces can set its gap. The melt's height is fixed by an assumed volume for each oxide, which the added thickness mostly repeats.", "note": "This is one small glass. Its step scatters from glass to glass by 0.6 to 1.2 V, depending on the layer, so only the mean of many is a prediction. A state's shares are as the DFT code divides it among the atoms, and another division would give other shares.", "zero_of_the_shifts": "The blank only adds HfO₂ to HfO₂, which should shift nothing, yet its vacuum step lies 0.21 ± 0.05 V from that of the stack with no layer, for an unknown cause. So the zero of these shifts is unsure by about that much, and those from the blank were mostly more negative than the measured ones.", "threshold_shift_of_all_cells_V": {"mean": -0.257, "standard_error": 0.071, "cells": 127, "mean_from_the_stack_with_no_layer": -0.046}, "r2SCAN": {"vacuum_step_hafnia_less_silica_eV": -1.994, "slab_gap_eV": 3.96, "highest_filled_state_shares": {"O": 0.95, "Si": 0.02, "Hf": 0.01, "Zr": 0.0, "La": 0.01}, "lowest_empty_state_shares": {"O": 0.39, "Si": 0.0, "Hf": 0.61, "Zr": 0.0, "La": 0.0}, "threshold_shift_V": 1.335, "largest_force_left_eV_per_angstrom": 0.106, "dopants": {"La": {"effective_coordination_number": 3.83, "oxygen_bond_angstrom": 2.327, "share_of_its_oxygens_on_Si": 0.67, "share_of_its_oxygens_on_Hf": 0.44}, "Zr": {"effective_coordination_number": 4.66, "oxygen_bond_angstrom": 2.031, "share_of_its_oxygens_on_Si": 0.6, "share_of_its_oxygens_on_Hf": 0.6}}, "Si_O_Si_bridges": 42, "oxygens_on_one_Si": 12, "O_O_bonds": 0}, "structure_from_the_learned_potentials": {"cell_angstrom": [10.5, 10.5, 28.0], "elements": "O O Si O O Si O O O O Si Si O Si O O Si Si Si O Si O O O Si Si O O O O Si Si O O O O Si O O O O O Si O Si Si O Si O O O O Si O O O O O O O O Si O Si Si Si O O Si O O O O O Hf O O O O O O Hf Hf Hf Hf O Hf Hf O O O O O O O Hf O Hf O O O O O O Hf O Hf Hf O O Hf O Hf O O O O O Hf Hf Hf O O Hf O O O Hf O O O Hf Hf O O Hf O O O O Hf Hf O O O Zr Zr La O O O O O La O", "tags": "10011100110111100111001010010100011010000001010000110001011001111111010121122121211112211111222221211221122211222122111111112222111221221211222211111111111", "positions_angstrom": [[4.509, 3.629, 9.944], [4.109, 6.675, 7.447], [1.584, 4.051, 7.97], [9.348, 9.965, 12.36], [6.859, 4.33, 11.024], [2.958, 3.356, 10.352], [2.352, 7.379, 5.694], [8.678, 5.124, 7.587], [2.863, 1.8, 10.086], [9.031, 3.639, 9.699], [1.629, 8.667, 6.414], [3.585, 5.319, 12.366], [3.256, 9.341, 15.33], [1.318, 9.049, 9.535], [3.647, 8.914, 12.046], [1.655, 8.47, 8.041], [7.398, 9.168, 8.503], [2.294, 8.045, 12.125], [9.161, 10.261, 10.764], [9.354, 4.315, 16.957], [3.836, 0.393, 6.272], [2.869, 3.189, 7.502], [2.483, 6.456, 12.424], [0.127, 3.354, 7.806], [7.611, 4.598, 12.438], [7.943, 5.652, 6.223], [7.91, 9.407, 5.403], [10.444, 9.869, 9.799], [6.96, 10.434, 7.583], [1.416, 7.989, 10.761], [5.672, 6.67, 7.867], [6.789, 10.482, 5.962], [5.194, 10.15, 5.722], [2.621, 9.916, 9.736], [4.936, 0.635, 13.076], [5.534, 3.272, 6.628], [1.759, 8.977, 14.955], [0.074, 8.82, 5.926], [6.182, 8.06, 8.562], [6.534, 6.389, 6.536], [7.602, 4.289, 5.351], [2.514, 9.981, 6.02], [3.943, 3.288, 6.273], [4.936, 0.132, 10.468], [9.007, 8.393, 6.129], [4.964, 9.899, 11.961], [3.984, 0.674, 7.878], [2.973, 6.073, 6.441], [8.116, 2.613, 7.254], [3.692, 1.853, 5.518], [0.536, 2.697, 11.477], [1.894, 4.27, 9.548], [9.042, 3.619, 8.102], [3.614, 4.779, 5.619], [7.008, 1.477, 5.318], [3.88, 4.93, 13.9], [8.846, 6.849, 5.576], [5.395, 2.084, 15.326], [8.951, 3.653, 12.306], [8.65, 8.45, 7.727], [5.913, 5.393, 8.835], [3.692, 0.546, 9.487], [8.856, 1.351, 10.701], [9.531, 2.79, 10.987], [5.923, 0.776, 14.374], [5.542, 4.804, 10.279], [2.87, 3.917, 11.895], [7.906, 6.114, 12.795], [7.038, 2.917, 6.088], [7.897, 9.554, 9.989], [1.665, 5.462, 7.192], [6.222, 8.991, 12.347], [0.402, 5.974, 22.676], [8.833, 9.501, 18.733], [2.642, 4.218, 18.35], [8.042, 7.715, 20.667], [5.322, 0.72, 20.862], [8.879, 0.913, 16.7], [8.086, 2.463, 22.621], [6.063, 0.372, 17.844], [0.396, 2.474, 22.681], [4.662, 9.466, 16.84], [2.502, 7.685, 18.609], [10.16, 9.421, 16.854], [8.203, 4.266, 18.587], [0.395, 9.477, 22.682], [6.794, 4.214, 22.249], [5.251, 6.248, 17.405], [0.657, 0.663, 17.444], [3.78, 7.58, 17.05], [6.82, 5.757, 18.524], [1.196, 9.161, 18.553], [8.042, 4.212, 20.663], [8.086, 9.46, 22.627], [5.321, 4.22, 20.859], [1.544, 7.725, 22.253], [0.072, 0.722, 20.865], [2.251, 0.56, 18.62], [2.792, 7.731, 20.666], [4.014, 2.58, 19.049], [10.368, 2.232, 14.908], [8.042, 0.712, 20.669], [5.321, 7.723, 20.861], [9.275, 2.459, 18.962], [5.076, 2.119, 17.449], [0.069, 7.724, 20.866], [4.206, 2.47, 21.148], [6.792, 7.715, 22.252], [6.876, 2.802, 18.063], [6.067, 5.942, 15.584], [1.542, 0.724, 22.256], [8.091, 5.959, 22.622], [9.457, 2.469, 21.15], [0.059, 5.664, 14.629], [5.645, 2.468, 22.676], [2.838, 9.476, 22.626], [3.562, 0.764, 17.111], [1.448, 4.071, 16.554], [0.184, 5.917, 16.503], [7.989, 7.55, 18.538], [0.058, 2.534, 16.972], [1.513, 2.583, 18.611], [3.955, 5.911, 19.03], [7.924, 0.894, 18.402], [2.793, 4.223, 20.663], [2.843, 5.975, 22.617], [2.84, 2.478, 22.624], [9.459, 5.969, 21.15], [9.254, 5.973, 19.124], [1.105, 7.934, 16.1], [6.266, 8.081, 17.548], [9.455, 9.472, 21.153], [6.791, 0.715, 22.253], [7.464, 1.039, 13.993], [5.649, 5.968, 22.673], [4.21, 5.971, 21.144], [1.485, 5.977, 18.23], [0.071, 4.219, 20.865], [4.414, 4.188, 16.95], [3.794, 9.442, 18.955], [1.547, 4.222, 22.251], [4.205, 9.472, 21.151], [5.644, 9.468, 22.679], [2.792, 0.729, 20.669], [6.692, 3.904, 13.576], [9.347, 0.449, 14.213], [5.36, 4.209, 14.92], [7.323, 7.946, 13.959], [9.285, 7.435, 17.044], [5.864, 9.904, 15.26], [4.769, 5.772, 11.367], [0.687, 10.196, 15.134], [1.49, 8.529, 13.427], [0.74, 3.876, 13.517], [8.845, 9.274, 15.189]]}, "structure_after_r2SCAN": {"cell_angstrom": [10.5, 10.5, 28.0], "elements": "O O Si O O Si O O O O Si Si O Si O O Si Si Si O Si O O O Si Si O O O O Si Si O O O O Si O O O O O Si O Si Si O Si O O O O Si O O O O O O O O Si O Si Si Si O O Si O O O O O Hf O O O O O O Hf Hf Hf Hf O Hf Hf O O O O O O O Hf O Hf O O O O O O Hf O Hf Hf O O Hf O Hf O O O O O Hf Hf Hf O O Hf O O O Hf O O O Hf Hf O O Hf O O O O Hf Hf O O O Zr Zr La O O O O O La O", "tags": "10011100110111100111001010010100011010000001010000110001011001111111010121122121211112211111222221211221122211222122111111112222111221221211222211111111111", "positions_angstrom": [[4.514, 3.562, 9.825], [4.109, 6.675, 7.447], [1.584, 4.051, 7.97], [9.372, 9.982, 12.255], [6.844, 4.19, 10.947], [2.992, 3.256, 10.285], [2.352, 7.379, 5.694], [8.678, 5.124, 7.587], [2.889, 1.703, 10.074], [9.038, 3.666, 9.699], [1.629, 8.667, 6.414], [3.505, 5.174, 12.281], [3.0, 8.995, 15.196], [1.227, 9.038, 9.495], [3.457, 8.654, 11.961], [1.655, 8.47, 8.041], [7.398, 9.168, 8.503], [2.095, 7.799, 11.996], [9.128, 10.267, 10.677], [9.035, 3.978, 16.8], [3.836, 0.393, 6.272], [2.869, 3.189, 7.502], [2.302, 6.189, 12.092], [0.127, 3.354, 7.806], [7.482, 4.361, 12.426], [7.943, 5.652, 6.223], [7.91, 9.407, 5.403], [10.386, 9.917, 9.685], [6.96, 10.434, 7.583], [1.191, 7.923, 10.664], [5.672, 6.67, 7.867], [6.789, 10.482, 5.962], [5.194, 10.15, 5.722], [2.533, 9.871, 9.766], [4.679, 0.36, 12.975], [5.534, 3.272, 6.628], [1.499, 8.622, 14.849], [0.074, 8.82, 5.926], [6.182, 8.06, 8.562], [6.534, 6.389, 6.536], [7.602, 4.289, 5.351], [2.514, 9.981, 6.02], [3.943, 3.288, 6.273], [4.882, -0.12, 10.41], [9.007, 8.393, 6.129], [4.793, 9.616, 11.882], [3.984, 0.674, 7.878], [2.973, 6.073, 6.441], [8.116, 2.613, 7.254], [3.692, 1.853, 5.518], [0.482, 2.613, 11.43], [1.91, 4.213, 9.556], [9.042, 3.619, 8.102], [3.614, 4.779, 5.619], [7.008, 1.477, 5.318], [3.714, 4.938, 13.864], [8.846, 6.849, 5.576], [5.116, 1.791, 15.186], [8.856, 3.47, 12.321], [8.65, 8.45, 7.727], [5.913, 5.393, 8.835], [3.667, 0.427, 9.466], [8.776, 1.339, 10.58], [9.474, 2.741, 10.949], [5.677, 0.493, 14.25], [5.535, 4.723, 10.233], [2.95, 3.687, 11.871], [7.711, 5.849, 12.905], [7.038, 2.917, 6.088], [7.854, 9.516, 10.0], [1.665, 5.462, 7.192], [6.03, 8.711, 12.332], [0.034, 5.63, 22.5], [8.493, 9.167, 18.55], [2.317, 3.877, 18.177], [7.674, 7.371, 20.491], [4.954, 0.376, 20.686], [8.563, 0.643, 16.536], [7.718, 2.119, 22.445], [5.727, 0.056, 17.732], [0.029, 2.13, 22.505], [4.374, 9.131, 16.708], [2.164, 7.351, 18.411], [9.853, 9.076, 16.69], [7.855, 3.934, 18.415], [0.027, 9.132, 22.506], [6.426, 3.87, 22.072], [4.93, 5.88, 17.267], [0.329, 0.324, 17.288], [3.493, 7.228, 16.894], [6.475, 5.44, 18.427], [0.878, 8.841, 18.446], [7.674, 3.868, 20.487], [7.718, 9.116, 22.451], [4.953, 3.875, 20.682], [1.176, 7.381, 22.077], [-0.296, 0.378, 20.689], [1.927, 0.234, 18.447], [2.424, 7.387, 20.49], [3.669, 2.24, 18.877], [10.156, 1.927, 14.786], [7.674, 0.367, 20.493], [4.953, 7.378, 20.684], [8.925, 2.137, 18.811], [4.744, 1.793, 17.279], [-0.298, 7.38, 20.69], [3.838, 2.126, 20.972], [6.425, 7.371, 22.076], [6.549, 2.48, 17.857], [5.918, 5.515, 15.54], [1.174, 0.38, 22.08], [7.723, 5.615, 22.446], [9.089, 2.125, 20.974], [-0.094, 5.365, 14.511], [5.277, 2.124, 22.5], [2.47, 9.132, 22.45], [3.243, 0.434, 16.944], [1.154, 3.732, 16.396], [-0.137, 5.57, 16.384], [7.665, 7.217, 18.354], [-0.266, 2.199, 16.831], [1.171, 2.251, 18.457], [3.612, 5.565, 18.867], [7.597, 0.575, 18.224], [2.425, 3.878, 20.486], [2.475, 5.63, 22.441], [2.472, 2.133, 22.448], [9.091, 5.624, 20.974], [8.922, 5.635, 18.94], [0.854, 7.609, 16.041], [5.974, 7.726, 17.323], [9.087, 9.127, 20.977], [6.423, 0.37, 22.077], [7.21, 0.775, 13.863], [5.281, 5.624, 22.496], [3.842, 5.627, 20.968], [1.152, 5.63, 18.094], [-0.297, 3.875, 20.688], [4.08, 3.863, 16.783], [3.474, 9.093, 18.78], [1.179, 3.878, 22.075], [3.837, 9.128, 20.975], [5.276, 9.123, 22.503], [2.424, 0.384, 20.493], [6.447, 3.59, 13.42], [9.105, 0.225, 14.117], [5.125, 3.898, 14.761], [6.974, 7.622, 14.041], [8.952, 7.091, 16.851], [5.597, 9.645, 15.167], [4.759, 5.632, 11.374], [0.424, 9.834, 15.01], [1.276, 8.109, 13.343], [0.743, 3.588, 13.495], [8.567, 8.998, 15.06]]}, "run_times": ["melt and quench of 2 cells with the learned potential PET-MAD, 64 runs (155 atoms): 3,767 to 5,596 s each on 4 vCPUs (AMD EPYC, Intel Xeon).", "r²SCAN relaxation, 128 runs (155 atoms): 109 to 782 s each on 16 vCPUs (AMD EPYC, Intel Xeon).", "HSE06 single point, 3 runs (155 atoms): 532 to 714 s each on 16 vCPUs (AMD EPYC, Intel Xeon)."]}